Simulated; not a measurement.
{"formula": "C6H6LaNO8S", "space_group": "P-1", "property": "effective masses", "method": {"name": "r²SCAN+rVV10 without spin–orbit coupling or phonons, as the bare bands' conductivity masses, averaged over each edge's carriers at 300 K", "program": "The DFT code and BoltzTraP2 26.3.1"}, "notes": ["A carrier's mass is the harmonic mean over directions.", "The distance to the next band is the least at one k-point, among the states within 0.1 eV of the edge.", "A density-of-states mass gives the effective density of states at 300 K, and can lie under the conductivity mass where a band isn't parabolic.", "Values are capped at 50 mₑ. A heavier mass is only rough, and the interpolation's noise can make it far too light.", "Coordinates of k are in the reciprocal axes of the conventional cell.", "The remaining notes are on the crystal's structure and ground state.", "The gap in r²SCAN+rVV10 is typically 20 to 30% too narrow, by our tests."], "caution": "Some of these results are doubtful; see the notes after them.", "values": {"electron_mass_mₑ": 8.8, "electron_masses_by_direction_mₑ": {"at 6° from c": 3.5, "at 23° from a": 23, "at 21° from [110]": "over 50"}, "electron_density_of_states_mass_mₑ": 8.9, "effective_density_of_conduction_states_at_300_K_per_cm3": 6.7e+20, "conduction_bottom_at": "zone-boundary point k = (0.5, 0, 0)", "distance_to_the_next_conduction_band_eV": 0.09, "hole_mass_mₑ": 12, "hole_masses_by_direction_mₑ": {"at 5° from c": 7.3, "at 2° from a": 9.8, "normal to the ac plane": "over 50"}, "hole_density_of_states_mass_mₑ": 11, "effective_density_of_valence_states_at_300_K_per_cm3": 9.2e+20, "valence_top_at": "zone-boundary point k = (0.5, 0, 0)", "distance_to_the_next_valence_band_eV": 0.06}, "structure": {"cell": {"a": 6.614, "b": 7.316, "c": 10.339, "alpha": 77.37, "beta": 86.44, "gamma": 92}, "sites": [["N", "2i", 0.1981, 0.1272, 0.3551], ["H", "2i", 0.1404, 0.4641, 0.7765], ["H", "2i", 0.1849, 0.8475, 0.3489], ["H", "2i", 0.219, 0.4043, 0.3655], ["H", "2i", 0.3079, 0.611, 0.8008], ["H", "2i", 0.2909, 0.3229, 0.6104], ["H", "2i", 0.2717, 0.7444, 0.5875], ["La", "2i", 0.3281, 0.2336, 0.0147], ["C", "2i", 0.2141, 0.9438, 0.4125], ["C", "2i", 0.2326, 0.2631, 0.4229], ["C", "2i", 0.2707, 0.2148, 0.5549], ["C", "2i", 0.2595, 0.8919, 0.5435], ["C", "2i", 0.2834, 0.0269, 0.6181], ["C", "2i", 0.323, 0.9795, 0.7623], ["O", "2i", 0.0422, 0.7364, 0.0074], ["O", "2i", 0.1083, 0.6357, 0.2393], ["O", "2i", 0.1408, 0.174, 0.2343], ["O", "2i", 0.2818, 0.4802, 0.7963], ["O", "2i", 0.2622, 0.0923, 0.8289], ["O", "2i", 0.3331, 0.8731, 0.0931], ["O", "2i", 0.3384, 0.5601, 0.0672], ["O", "2i", 0.4189, 0.8339, 0.805], ["S", "2i", 0.1981, 0.701, 0.1037]], "relaxed_in": "r²SCAN+rVV10", "starting_structure": "a measured one from the Crystallography Open Database"}, "ground_state": {"method": "r²SCAN+rVV10", "program": "dft", "energy_above_hull_meV_per_atom": 206, "magnetic_order": "none"}, "notes_on_the_results": {"notes": ["Electrons, whose edge lies at the zone-boundary point k = (0.5, 0, 0): 3.53 mₑ at 6° from c, 23.2 at 23° from a and 72 at 21° from [110], with a harmonic mean of 8.82. Their density-of-states mass, with all bands and valleys, is 8.93 mₑ. At the edge's own wavevector, the next band lies 0.14 eV higher. Among the states within 0.1 eV of the edge, that vertical distance falls to about 0.09 eV.", "Holes, whose edge lies at the zone-boundary point k = (0.5, 0, 0): 7.33 mₑ at 5° from c, 9.82 at 2° from a and 450 normal to the ac plane, with a harmonic mean of 12.5. Their density-of-states mass, with all bands and valleys, is 11.0 mₑ. At the edge's own wavevector, the next band lies 0.19 eV lower. Among the states within 0.1 eV of the edge, that vertical distance falls to about 0.06 eV."], "on_the_method": {"known_error": "We have no test on bands as narrow as its electrons' and holes', whose masses depend strongly on the functional, and whose real carriers often hop as small polarons."}}, "run_times": {"this_property": ["r²SCAN+rVV10 single point with band energies, 5 runs (46 atoms, 24 k-points): from 12 s (bands at 1 k-point) to 78 s (bands at 320 k-points) on 16 vCPUs (AMD EPYC), summing to 3.5 min.", "BoltzTraP2, band interpolation and Boltzmann transport (46 atoms, 4 bands, 325 irreducible k-points): 2 s on 4 vCPUs (AMD EPYC).", "Together these used 56 vCPU-minutes."]}}